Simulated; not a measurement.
{"formula": "Li2ScCl5", "space_group": "Cmcm", "property": "effective masses", "method": {"name": "r²SCAN without spin–orbit coupling or phonons, as the bare bands' conductivity masses, averaged over each edge's carriers at 300 K", "program": "The DFT code and BoltzTraP2 26.3.1", "known_error": "In our tests against HSE06 with spin–orbit coupling, r²SCAN's mean masses were 8% off for the electrons of 12 semiconductors and 13% off for the holes of nine, which were mostly too light."}, "notes": ["A carrier's mass is the harmonic mean over directions.", "The distance to the next band is the least at one k-point, among the states within 0.1 eV of the edge.", "Coordinates of k are in the reciprocal axes of the conventional cell.", "The remaining notes are on the crystal's structure and ground state.", "The gap of a halide in r²SCAN is typically 25 to 35% too narrow, by our tests."], "values": {"electron_mass_mₑ": 2.6, "electron_masses_by_direction_mₑ": {"along a": 1.1, "along b": 4.7, "along c": 16}, "electron_density_of_states_mass_mₑ": 3.5, "effective_density_of_conduction_states_at_300_K_per_cm3": 1.7e+20, "conduction_bottom_at": "zone-boundary point k = (0, 1, 0)", "distance_to_the_next_conduction_band_eV": 0.0, "hole_mass_mₑ": 2.0, "hole_masses_by_direction_mₑ": {"along c": 1.1, "along b": 2.1, "along a": 10}, "hole_density_of_states_mass_mₑ": 2.4, "effective_density_of_valence_states_at_300_K_per_cm3": 9.4e+19, "valence_top_at": "Γ", "distance_to_the_next_valence_band_eV": 0.16}, "structure": {"cell": {"a": 4.955, "b": 12.298, "c": 12.455}, "sites": [["Li", "8f", 0, 0.1439, 0.0497], ["Sc", "4c", 0, 0.8041, 0.25], ["Cl", "4c", 0, 0.2682, 0.25], ["Cl", "8f", 0, 0.05, 0.6196], ["Cl", "8f", 0, 0.3217, 0.5882]], "relaxed_in": "r²SCAN", "starting_structure": "a calculated one from the Alexandria database"}, "ground_state": {"method": "r²SCAN", "program": "dft", "energy_above_hull_meV_per_atom": 56, "magnetic_order": "none"}, "run_times": {"this_property": ["r²SCAN single point with band energies, 5 runs (16 atoms, 24 k-points): from 9 s (bands at 40 k-points) to 33 s (bands at 320 k-points) on 16 vCPUs (Intel Xeon), summing to 1.9 min.", "r²SCAN single point with band energies (16 atoms, 24 k-points, bands at 9 k-points): 21 s on 4 vCPUs (Intel Xeon).", "BoltzTraP2, band interpolation and Boltzmann transport (16 atoms, 11 bands, 500 irreducible k-points): 15 s on 4 vCPUs (AMD EPYC).", "Together these used 33 vCPU-minutes."]}}